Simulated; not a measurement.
{"formula": "Ti3Ru2Zn", "space_group": "P4/mmm", "property": "optical response and colour of a metal", "method": {"name": "r²SCAN", "program": "dft", "known_error": "In our tests on 21 metals, its reflectance near 633 nm missed the measured one by 4 percentage points in the median, but by 19 to 28 in copper, TiN and AuAl₂, and in an earlier test by 38 in VN."}, "notes": ["The spectrum is that of independent particles, without local fields or spin–orbit coupling. The free electrons' damping isn't calculated, but taken as 0.1 eV. The transitions between bands are smeared by 0.1 eV, and their lifetimes, which would smooth peaks and dips, are left out.", "A reflectance is a flat surface's at normal incidence, and the colour is that of its mirror reflection in daylight. They and ε are means over polarisations. The film is free-standing and has that mean ε, and the sunlight is AM1.5G. The sphere is far smaller than the wavelength, and a value for a range is a mean over photon energy. The dip is the lowest clear local minimum from 390 to 750 nm, and its place is only rough.", "The lowest plasmon is taken as the first energy at which ε₁ rises through zero with an ε₂ under 2, or under 5 if that zero is sharp. The strongest peak of energy loss can lie far higher. Over 8 eV ε₁ often grazes zero, so the plasmon can be many eV wide, and another zero could have counted. Its energy hasn't been tested against measurement."], "structure": {"cell": {"a": 3.087, "c": 9.237}, "sites": [["Ti", "1a", 0, 0, 0], ["Ti", "2g", 0, 0, 0.3272], ["Ru", "2h", 0.5, 0.5, 0.1669], ["Zn", "1d", 0.5, 0.5, 0.5]], "relaxed_in": "r²SCAN", "starting_structure": "a calculated one from the Alexandria database"}, "values": {"unscreened_plasma_energy_of_free_electrons_eV": 2.79, "least_unscreened_plasma_energy_over_polarisations_eV": 2.7, "polarisation_of_plasmon_and_onset": "none, as they are those of the mean ε", "lowest_plasmon_eV": 13.85, "interband_onset_eV": null, "reflectance_percent": {"450 nm": 53, "550 nm": 55, "633 nm": 58, "650 nm": 58}, "permittivity_at_633_nm": {"ε1": 6.3, "ε2": 31}, "dip_in_reflectance": {"wavelength_nm": 480, "reflectance_percent": 51}, "interband_ε2": {"0.5 eV": 43, "0.75 eV": 30, "1 eV": 31, "1.25 eV": 31, "1.5 eV": 32, "2 eV": 30, "3 eV": 27, "5 eV": 12}, "colour_CIELAB": {"L*": 79, "a*": 2, "b*": 2, "C*": 3}, "sunlight_absorbed_by_an_opaque_piece_percent": 43, "daylight_through_a_10_nm_film_percent": 17, "width_of_hyperbolic_range_eV": 0.0, "absorption_of_a_small_sphere_in_water_um2_per_um3": {"400 to 700 nm": 8.8, "700 to 1350 nm": 3.1}, "mean_interband_ε2_from_800_to_2500_nm": 32}, "ground_state": {"method": "r²SCAN", "program": "dft", "energy_above_hull_meV_per_atom": 18, "magnetic_order": "none"}, "notes_on_the_results": {"notes": ["The free electrons' plasma energy is 2.79 eV (2.8 across c and 2.7 along c). The mean ε₁ first rises through zero at 0.52 eV, but with an ε₂ of 47 that is too damped to count as a plasmon. The lowest zero that is sharp, or has little loss, is the plasmon at 13.85 eV.", "The mean ε₂ of the transitions between bands is already over 1 at 0.3 eV, the lowest energy that is looked at, so no onset is given. A clear window, in which it stays under 1 just above the plasmon, is looked for only where the plasmon lies under 5 eV.", "At 633 nm, depending on the polarisation, it reflects 60% across c and 54% along c, a contrast of 5 points by the unrounded values.", "The absorption of a small sphere of it in water has no strong, clear peak between 0.5 and 5 eV, but rises to 40 μm² per μm³ by 5 eV. The sphere's plasmon needs ε₁ near −3.5 and a small ε₂.", "From 0.39 eV to 0.61 eV, ε₁ is negative for one polarisation and positive for another, and that is the widest of several such stretches. But to count as hyperbolic it has to be larger in size than ε₂ in both, and no such range is 0.05 eV wide. Within that stretch it comes nearest at 0.47 eV, where ε is −14 + 54i across c and 13 + 51i along c."]}, "run_times": {"this_property": ["r²SCAN single point with independent-particle optics (6 atoms, 726 k-points, 363-point k-mesh for the optics, 94 bands, k·p interpolation between the k-points): 43 s on 4 vCPUs (AMD EPYC)."]}}